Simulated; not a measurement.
{"formula": "V2WMn", "space_group": "F-43m", "property": "magnetic ground state among collinear orders", "method": {"name": "r²SCAN", "program": "dft", "known_error": "On metals of V to Ni other than oxides and halides in our tests, it told rightly whether a magnet has a net moment or is an antiferromagnet in 82 of 96, made strong magnets' net moments 14% too large on average, and gave moments to 13 of 22 that have no magnetic order. Its competing phases and elements may have used any of our builds. Put on one zero, their energies agreed within 0.13 meV per atom in nine of ten, but about one magnetic run in fifty ended in another state."}, "notes": ["The moments are spins alone, and a site's is that within a sphere whose radius is about 0.4 of its atom's shortest bond.", "A label such as V1 counts that element's sites, in the structure's order.", "The values with spin–orbit coupling rest on a further run, with no atom moved and the spins started along c. All the others leave it out.", "Moments that are too large can reverse the polarisation's sign, as they do in iron.", "In our tests r²SCAN made most magnetic metals' net moments too large, a few by over half. A weak moment can be several times too large, and even a large one may not be real."], "caution": "Some of these results are doubtful; see the notes after them.", "values": {"magnetic_order": "ferrimagnetic", "kind_of_order_is_decided_in_this_method": true, "net_moment_μB_per_formula_unit": 0.68, "magnetisation_T": 0.15, "site_moments_μB": {"V1": -1.02, "V2": 0.76, "W": -0.32, "Mn": 1.48}, "spin_polarisation_at_fermi_level_percent": -50, "with_spin_orbit": {"sizes_of_spin_moments_μB": {"V": {"from": 0.75, "to": 1.02}, "W": 0.32, "Mn": 1.49}, "net_spin_moment_μB_per_formula_unit": 0.68}, "without_it_on_the_same_k_points": {"sizes_of_spin_moments_μB": {"V": {"from": 0.76, "to": 1.02}, "W": 0.32, "Mn": 1.49}, "net_spin_moment_μB_per_formula_unit": 0.69}, "list_of_orders": [{"order": "the ground state's order (spins opposed in all of the V1–V2 pairs at 2.59 Å)", "energy_meV_per_magnetic_atom": 0}, {"order": "no moments", "energy_meV_per_magnetic_atom": 13.3}]}, "structure": {"cell": {"a": 5.975}, "sites": [["V", "4a", 0, 0, 0], ["V", "4c", 0.25, 0.25, 0.25], ["W", "4b", 0.5, 0.5, 0.5], ["Mn", "4d", 0.75, 0.75, 0.75]], "relaxed_in": "r²SCAN", "starting_structure": "a calculated one from the Open Quantum Materials Database"}, "ground_state": {"method": "r²SCAN", "program": "dft", "energy_above_hull_meV_per_atom": 119}, "notes_on_the_results": {"notes": ["By their coarse meshes of k-points, the list's energies can be several meV off.", "The polarisation is averaged over about 0.1 eV, and is negative since it favours the minority spin.", "Another structure of this formula, one built by analogy with a form of V₂CrMn, in space group Fm-3m, lies 46 meV per atom below the crystal.", "Spins are opposed in all of the Mn–V1 pairs at 2.59 Å and in all of the V1–V2 pairs at 2.59 Å.", "This is the lowest state found from 17 collinear starts. The list's distances and energies, per V or Mn atom, are from rougher runs with fewer k-points, on the structure relaxed from parallel spins. Some spins of a parallel start turned over by themselves, so there is no relaxed parallel state to compare with."]}}